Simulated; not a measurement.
{"material": "amorphous SiO₂/largely crystalline HfO₂ with an oxide layer of 75% Ac and 25% Pm", "family": "dipole layers between amorphous silica and largely crystalline hafnia", "design": {"dopant": "Ac", "codopant": "Pm", "share": 25}, "added_cations_1e14_per_cm2": {"Ac": 5.44, "Pm": 1.81}, "method": "Learned potentials made this structure. NEP89 quenched the two films, and PET-MAD relaxed them, and then, with every mass set to 25 u, melted the middle of the stack at 5000 K, held it at 3200 K for 4.5 ps, cooled it to 1400 K in 9 ps and then to 100 K, and relaxed it. r²SCAN in our DFT code at 500 eV (PAW, Γ point, dipole correction) then relaxed it for up to 12 steps, towards 0.12 eV/Å. Atoms tagged 0 stayed where the potentials put them, and those tagged 2 moved as one body. The undoped stacks' and crystalline oxides' values were calculated beforehand in our DFT code, with the same PAW files. A threshold shift is the vacuum step of a blank, which is the same stack with a layer of HfO₂, less this stack's. The learned potential is poor for open 4f shells, so it melted La in place of Pm, and only the DFT relaxation tells the two apart. There Pm is trivalent, with its 4f electrons held in the core, so their levels are left out of the gap.", "check_against_measurements": "This method missed its check: for six elements, differences between mean shifts were 0.32 V off, where 0.25 was allowed and predicting no change gives 0.44. That supports a large change's direction, and not its size. The other quantities are unchecked. No measured shift was compared for Ac. No measured shift was compared for Pm.", "limits": "There is no silicon channel, gate metal or fixed charge, and the layer was put at the interface by hand. The potentials have no explicit long-range electrostatics. PET-MAD's energies favour large dipoles more than r²SCAN's do, so it probably exaggerates differences between layers. The slab's free faces can set its gap. The melt's height is fixed by an assumed volume for each oxide, which the added thickness mostly repeats.", "note": "This is one small glass. Its step scatters from glass to glass by 0.6 to 1.2 V, depending on the layer, so only the mean of many is a prediction. A state's shares are as our DFT code divides it among the atoms, and another division would give other shares.", "caution": "Some of these results are doubtful; see the notes after them.", "zero_of_the_shifts": "The blank only adds HfO₂ to HfO₂, which should shift nothing, yet its vacuum step lies 0.26 ± 0.05 V from that of the stack with no layer, for an unknown cause. So the zero of these shifts is unsure by about that much, and those from the blank were mostly more negative than the measured ones.", "threshold_shift_of_all_cells_V": {"mean": -0.536, "standard_error": 0.059, "cells": 127, "mean_from_the_stack_with_no_layer": -0.267}, "r2SCAN": {"vacuum_step_hafnia_less_silica_eV": -0.885, "slab_gap_eV": 3.637, "highest_filled_state_shares": {"Si": 0.01, "O": 0.94, "Hf": 0.01, "Ac": 0.04, "Pm": 0.01}, "lowest_empty_state_shares": {"Si": 0.0, "O": 0.4, "Hf": 0.6, "Ac": 0.0, "Pm": 0.0}, "threshold_shift_V": -0.595, "largest_force_left_eV_per_angstrom": 0.105, "dopants": {"Ac": {"effective_coordination_number": 5.51, "oxygen_bond_angstrom": 2.514, "share_of_its_oxygens_on_Si": 0.67, "share_of_its_oxygens_on_Hf": 0.33}, "Pm": {"effective_coordination_number": 4.76, "oxygen_bond_angstrom": 2.323, "share_of_its_oxygens_on_Si": 0.7, "share_of_its_oxygens_on_Hf": 0.3}}, "Si_O_Si_bridges": 37, "oxygens_on_one_Si": 21, "O_O_bonds": 0}, "structure_from_the_learned_potentials": {"cell_angstrom": [10.5, 10.5, 30.0], "elements": "Si O Si O O O O O O Si O O Si O O O Si O O O Si O O O Si O O O O O Si O Si Si Si Si Si Si O O O O O Si Si O O O Si O O Si O Si Si O O Si O Si O O O O Si O O O O O Si O O Hf O O O O O O O O Hf Hf O Hf O O Hf O O O O O O O O O Hf Hf Hf Hf Hf Hf Hf O Hf O O O O O Hf Hf Hf Hf O O O Hf O O O Hf O O O Hf O O O O O Hf Hf O O O O Hf O Hf O O O Ac O Ac O Ac Pm Ac O Ac O Ac O O O O Pm O O O", "tags": "00101001100001000111111100000101000011100011011011010110011001000110111021122122111211212121211222121211122111121121221122221122221212211212122111111111111111111111", "positions_angstrom": [[4.132, 8.754, 6.015], [2.688, 8.373, 5.313], [0.325, 4.135, 16.9], [7.721, 10.191, 6.376], [1.782, 8.403, 12.683], [3.812, 10.216, 6.623], [1.936, 1.716, 6.133], [2.286, 0.891, 10.826], [5.635, 4.339, 13.197], [5.612, 3.394, 6.727], [0.353, 2.418, 8.223], [10.269, 0.332, 6.729], [8.254, 7.881, 8.55], [9.345, 2.78, 10.404], [8.756, 3.938, 7.985], [3.432, 5.638, 8.433], [9.342, 2.672, 8.816], [4.036, 4.538, 15.209], [7.558, 0.869, 12.548], [8.121, 3.896, 12.39], [7.356, 7.779, 11.496], [1.927, 3.448, 10.07], [2.794, 7.034, 14.568], [1.315, 6.05, 9.774], [0.407, 1.832, 6.685], [3.043, 1.366, 8.402], [9.001, 9.326, 8.533], [4.945, 4.82, 6.303], [0.233, 7.231, 5.634], [0.706, 3.174, 15.681], [9.237, 6.753, 6.073], [3.157, 7.882, 10.1], [8.638, 3.799, 6.358], [2.546, 6.866, 9.058], [3.883, 5.871, 6.878], [1.753, 7.31, 6.16], [1.521, 4.829, 10.845], [9.604, 3.41, 11.896], [5.655, 7.417, 14.553], [9.83, 2.774, 5.857], [2.514, 5.866, 5.983], [5.71, 3.415, 8.331], [5.928, 8.388, 11.3], [4.527, 3.43, 14.13], [7.04, 8.724, 6.157], [7.217, 6.374, 12.35], [1.545, 5.211, 17.021], [8.46, 1.379, 8.338], [5.092, 3.905, 9.731], [5.362, 2.13, 14.618], [4.424, 7.41, 6.903], [7.971, 4.388, 16.003], [5.634, 8.903, 5.353], [7.151, 4.949, 13.114], [8.762, 10.304, 12.719], [9.16, 6.843, 7.696], [8.917, 5.226, 5.645], [2.814, 2.066, 9.912], [8.159, 7.471, 10.1], [3.354, 1.25, 6.834], [6.888, 8.104, 7.678], [0.085, 4.709, 11.63], [7.098, 3.296, 6.061], [4.581, 2.198, 6.322], [8.854, 0.055, 7.488], [4.305, 2.663, 10.33], [2.754, 9.889, 14.569], [1.863, 7.658, 7.78], [6.867, 4.948, 17.06], [5.405, 5.201, 10.475], [1.977, 8.452, 14.318], [8.114, 7.74, 5.41], [9.183, 1.545, 24.633], [6.697, 1.714, 19.258], [8.134, 4.993, 20.94], [6.374, 1.543, 24.683], [9.184, 5.047, 24.63], [8.05, 8.484, 21.033], [1.444, 3.294, 22.871], [3.939, 8.544, 24.634], [8.263, 6.814, 18.996], [9.416, 4.896, 16.57], [3.809, 10.303, 20.571], [10.478, 10.292, 24.26], [3.048, 6.612, 18.86], [7.111, 5.034, 19.12], [3.934, 1.55, 24.629], [5.676, 3.674, 19.616], [7.811, 1.545, 23.16], [5.194, 1.339, 20.568], [3.975, 6.793, 22.674], [2.785, 3.225, 18.972], [9.19, 8.546, 24.633], [8.07, 1.632, 21.06], [5.143, 8.854, 20.081], [3.931, 5.048, 24.634], [6.373, 5.043, 24.684], [3.969, 3.301, 22.674], [4.036, 7.0, 20.518], [5.228, 6.794, 24.26], [6.876, 8.361, 19.175], [2.562, 5.045, 23.158], [9.452, 3.278, 20.526], [1.682, 5.11, 19.196], [9.637, 6.89, 20.467], [6.694, 3.294, 22.87], [10.481, 6.794, 24.255], [5.652, 1.249, 17.746], [3.495, 8.584, 16.954], [10.458, 1.416, 20.106], [7.729, 5.279, 14.623], [9.22, 3.293, 22.676], [7.221, 1.368, 14.473], [4.012, 3.117, 20.577], [7.811, 5.045, 23.159], [9.172, 10.285, 20.589], [9.223, 10.293, 22.676], [1.124, 5.045, 24.681], [8.012, 2.83, 15.62], [1.493, 1.601, 18.804], [1.124, 1.543, 24.687], [6.38, 8.546, 24.685], [6.697, 10.293, 22.868], [5.223, 3.295, 24.258], [3.094, 5.054, 20.927], [8.282, 8.715, 12.507], [6.699, 6.796, 22.873], [5.231, 10.293, 24.258], [1.447, 10.295, 22.871], [3.974, 10.291, 22.677], [2.742, 0.006, 18.916], [9.224, 6.796, 22.673], [10.407, 8.84, 20.074], [2.566, 8.546, 23.16], [2.56, 1.545, 23.16], [8.155, 3.212, 18.961], [0.229, 4.886, 20.7], [1.45, 6.796, 22.866], [5.759, 6.472, 19.586], [10.474, 3.293, 24.26], [6.555, 10.245, 15.26], [7.815, 8.545, 23.161], [1.13, 8.543, 24.683], [2.672, 1.568, 21.036], [0.658, 8.5, 15.276], [1.327, 8.581, 17.76], [3.098, 2.954, 13.536], [1.193, 9.39, 10.665], [10.134, 10.494, 11.961], [4.533, 6.54, 16.485], [1.807, 4.772, 14.199], [0.817, 1.011, 14.571], [7.727, 10.305, 19.14], [4.322, 7.012, 12.317], [6.492, 8.203, 17.267], [7.69, 8.16, 15.196], [0.973, 0.716, 17.142], [0.298, 3.481, 18.419], [2.582, 5.289, 11.961], [10.318, 2.588, 13.041], [4.478, 10.466, 16.277], [2.793, 8.536, 21.058], [9.015, 10.484, 14.359], [0.405, 6.631, 18.948]]}, "structure_after_r2SCAN": {"cell_angstrom": [10.5, 10.5, 30.0], "elements": "Si O Si O O O O O O Si O O Si O O O Si O O O Si O O O Si O O O O O Si O Si Si Si Si Si Si O O O O O Si Si O O O Si O O Si O Si Si O O Si O Si O O O O Si O O O O O Si O O Hf O O O O O O O O Hf Hf O Hf O O Hf O O O O O O O O O Hf Hf Hf Hf Hf Hf Hf O Hf O O O O O Hf Hf Hf Hf O O O Hf O O O Hf O O O Hf O O O O O Hf Hf O O O O Hf O Hf O O O Ac O Ac O Ac Pm Ac O Ac O Ac O O O O Pm O O O", "tags": "00101001100001000111111100000101000011100011011011010110011001000110111021122122111211212121211222121211122111121121221122221122221212211212122111111111111111111111", "positions_angstrom": [[4.132, 8.754, 6.015], [2.688, 8.373, 5.313], [0.26, 3.937, 16.753], [7.721, 10.191, 6.376], [1.757, 8.355, 12.615], [3.812, 10.216, 6.623], [1.936, 1.716, 6.133], [2.271, 0.904, 10.822], [5.576, 4.201, 13.106], [5.612, 3.394, 6.727], [0.353, 2.418, 8.223], [10.269, 0.332, 6.729], [8.254, 7.881, 8.55], [9.329, 2.707, 10.394], [8.756, 3.938, 7.985], [3.432, 5.638, 8.433], [9.342, 2.672, 8.816], [3.93, 4.298, 15.086], [7.5, 0.783, 12.37], [8.064, 3.825, 12.295], [7.307, 7.703, 11.437], [1.914, 3.463, 10.016], [2.605, 6.814, 14.516], [1.3, 6.069, 9.743], [0.407, 1.832, 6.685], [3.043, 1.366, 8.402], [9.001, 9.326, 8.533], [4.945, 4.82, 6.303], [0.233, 7.231, 5.634], [0.706, 2.983, 15.561], [9.237, 6.753, 6.073], [3.182, 7.879, 10.072], [8.638, 3.799, 6.358], [2.546, 6.866, 9.058], [3.883, 5.871, 6.878], [1.753, 7.31, 6.16], [1.457, 4.828, 10.799], [9.583, 3.424, 11.842], [5.529, 7.292, 14.48], [9.83, 2.774, 5.857], [2.514, 5.866, 5.983], [5.71, 3.415, 8.331], [5.895, 8.324, 11.229], [4.447, 3.24, 13.967], [7.04, 8.724, 6.157], [7.19, 6.317, 12.33], [1.46, 5.023, 16.895], [8.46, 1.379, 8.338], [5.113, 3.881, 9.746], [5.254, 1.924, 14.44], [4.424, 7.41, 6.903], [7.891, 4.211, 15.863], [5.634, 8.903, 5.353], [7.068, 4.85, 13.017], [8.719, 10.239, 12.588], [9.16, 6.843, 7.696], [8.917, 5.226, 5.645], [2.802, 2.075, 9.917], [8.144, 7.394, 10.063], [3.354, 1.25, 6.834], [6.888, 8.104, 7.678], [-0.039, 4.756, 11.459], [7.098, 3.296, 6.061], [4.581, 2.198, 6.322], [8.854, 0.055, 7.488], [4.3, 2.655, 10.33], [2.724, 9.657, 14.613], [1.863, 7.658, 7.78], [6.791, 4.747, 16.934], [5.444, 5.185, 10.467], [1.873, 8.271, 14.251], [8.114, 7.74, 5.41], [9.13, 1.324, 24.461], [6.597, 1.479, 19.044], [8.047, 4.766, 20.785], [6.321, 1.322, 24.511], [9.131, 4.826, 24.459], [7.972, 8.273, 20.875], [1.391, 3.073, 22.7], [3.887, 8.322, 24.462], [8.18, 6.593, 18.834], [9.348, 4.682, 16.422], [3.725, 10.082, 20.385], [10.426, 10.071, 24.088], [2.977, 6.371, 18.719], [7.025, 4.806, 18.975], [3.882, 1.329, 24.457], [5.596, 3.447, 19.457], [7.759, 1.323, 22.988], [5.106, 1.11, 20.362], [3.922, 6.572, 22.502], [2.705, 3.011, 18.806], [9.137, 8.324, 24.462], [7.987, 1.421, 20.898], [5.063, 8.632, 19.931], [3.878, 4.826, 24.463], [6.32, 4.822, 24.512], [3.916, 3.08, 22.502], [3.963, 6.79, 20.342], [5.176, 6.573, 24.088], [6.791, 8.145, 19.006], [2.51, 4.824, 22.986], [9.368, 3.052, 20.338], [1.596, 4.904, 19.047], [9.553, 6.688, 20.294], [6.642, 3.073, 22.698], [10.428, 6.573, 24.084], [5.546, 0.997, 17.557], [3.506, 8.344, 16.948], [10.374, 1.198, 19.951], [7.656, 5.157, 14.526], [9.168, 3.072, 22.504], [7.114, 1.206, 14.295], [3.926, 2.896, 20.393], [7.758, 4.823, 22.988], [9.089, 10.083, 20.414], [9.17, 10.072, 22.504], [1.072, 4.824, 24.509], [7.884, 2.669, 15.455], [1.389, 1.394, 18.617], [1.071, 1.322, 24.515], [6.328, 8.324, 24.514], [6.645, 10.072, 22.696], [5.171, 3.073, 24.086], [3.013, 4.831, 20.783], [8.266, 8.643, 12.407], [6.646, 6.574, 22.701], [5.178, 10.071, 24.086], [1.395, 10.074, 22.7], [3.921, 10.07, 22.505], [2.648, -0.178, 18.757], [9.171, 6.574, 22.502], [10.322, 8.642, 19.919], [2.514, 8.324, 22.988], [2.507, 1.324, 22.989], [8.069, 2.991, 18.78], [0.142, 4.653, 20.545], [1.397, 6.575, 22.694], [5.673, 6.263, 19.387], [10.422, 3.072, 24.088], [6.493, 10.034, 15.002], [7.763, 8.323, 22.989], [1.078, 8.322, 24.511], [2.605, 1.351, 20.891], [0.505, 8.386, 15.131], [1.291, 8.414, 17.596], [3.036, 2.799, 13.324], [1.201, 9.382, 10.57], [10.1, 10.474, 11.862], [4.478, 6.286, 16.411], [1.801, 4.54, 14.118], [0.807, 0.844, 14.382], [7.646, 10.095, 18.982], [4.25, 6.982, 12.317], [6.432, 8.097, 17.109], [7.682, 7.977, 14.996], [0.813, 0.515, 17.01], [0.201, 3.276, 18.271], [2.476, 5.228, 11.965], [10.389, 2.7, 12.991], [4.546, 10.061, 16.093], [2.715, 8.318, 20.894], [8.953, 10.434, 14.219], [0.344, 6.444, 18.827]]}, "notes_on_the_results": {"known_limit": "Where our DFT code holds a lanthanide's 4f shell in the core, it uses pslibrary's PAW files with an added f projector. That projector was set by agreement with VASP, so a repeat in VASP isn't wholly independent. "}, "run_times": ["melt and quench of 2 cells with the learned potential PET-MAD, 64 runs (164 atoms): 2,032 to 6,404 s each on 4 vCPUs (AMD EPYC, Intel Xeon).", "r²SCAN relaxation in our DFT code, 127 runs (164 atoms): 385 to 2,608 s each on 16 vCPUs (AMD EPYC, Intel Xeon).", "HSE06 single point in our DFT code, 4 runs (164 atoms): 927 to 1,540 s each on 16 vCPUs (AMD EPYC)."]}